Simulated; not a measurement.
{"what": "Modifying a surface, as before an etch: added Cl, on bare ZrN(100)", "coverage": "1 Cl atom in the cell, which is 1.2 per nm², or 1/8 for each (1×1) cell of the unreconstructed face", "series": "The coverage changes, through 1, 2, 4, 6, 8, 12 and 16 in the cell.", "method": "Plane-wave PAW DFT in our DFT code, with a smooth cutoff centred on 570 eV, a shifted 4×4 mesh, a dipole correction, and Gaussian smearing of 0.2 eV, extrapolated to zero. Slabs and gases were relaxed in r²SCAN+rVV10. RPBE and rev-vdW-DF2 are single points on the r²SCAN+rVV10 structures and lattice, and of those only rev-vdW-DF2 has dispersion. The cell keeps the untreated lattice, so a modified layer can be strained. Energies have no zero-point, thermal or spin–orbit terms, and none is a barrier. Each slab's energy had a search for lower electronic states, spin-polarised ones included. Each gas is the lowest of a few shapes, in each functional's own lowest spin, which needn't be the measured ground state.", "starting_surface": "Zr₃₂N₃₂, over 83.8 Å². The slab was cut from the bulk crystal, with 4 atomic layers. The lowest 2 are held at the bulk's places.", "search": "Basin hopping with short anneals, on the learned potentials PET-MAD-XS and PET-MAD-S (1.6), which have no spin, tried 6,767 structures, with the added atoms on the surface, in its bonds and beneath it. The lowest structures with other added elements were also tried here, first on a learned potential. The surface's own atoms could move, but none was added or lost. A structure didn't count if a molecule had come off, if two like added atoms had bonded, if one lay among the held atoms, or if it stood over 6 Å above the starting top. DFT calculated 2 of them and relaxed 2, with PET-MAD-S choosing the optimiser's steps. DFT ranked them without spin, apart from the few that had a search for lower states. The lowest in this cell needn't be the real surface's form, nor one that it can reach.", "known_errors": "This surface's values haven't been checked against measurements. On elemental metals, r²SCAN+rVV10 overbound 14 measured adatoms by a mean 12% of their bonds (0.41 eV), and RPBE erred by 5%. Against nine measured enthalpies of reactions among main-group gases, the bare electronic energies were off by a mean 2% (0.16 eV) in r²SCAN+rVV10, 8% in RPBE, 5% in rev-vdW-DF2 and 2% in HSE06. Against four of tungsten's fluorides, which also lack spin–orbit coupling, r²SCAN+rVV10 overbound by a mean 7% (0.9 eV). Removal energies haven't been checked against measurements, and aren't etch rates. They can jump by several eV between coverages, with how well the hole heals. Of about 1,600 whose remaining atoms another calculation also reached, a fifth were over 10% lower with the rest in its lowest known form. RPBE's removal energies can be far below the others'. In one test each on Si, TiN and HfO₂, relaxing the slabs in RPBE at its own volume raised them by 1, 5 and 19% (up to 0.65 eV), which closed under a fifth of that difference. A second search, twice as hard and from another seed, ended over 0.05 eV a cell above or below the first in 3 of 78 plain overlayers, and in 33 of 76 rebuilt layers. Those 33 differed by a median 3% of the mean reaction energy (0.04 eV), and four by over 10%. On the same structures and one k-point, VASP differed from our DFT code by a mean 0.7% in both 173 reaction energies (0.01 eV) and 100 removal energies (0.03 eV).", "lowest_structure_in_r²SCAN+rVV10": "The added atoms lie on the surface, and break none of its back bonds.", "reaction_energies_eV (negative is downhill)": [{"reaction": "1/2 Cl₂(g) → Cl(surface)", "mean_from_the_starting_surface": {"r²SCAN+rVV10": -3.54, "RPBE": -2.94, "rev-vdW-DF2": -3.15}, "methods_on_its_sign": "they agree"}, {"reaction": "Cl(g) → Cl(surface)", "mean_from_the_starting_surface": {"r²SCAN+rVV10": -4.85, "RPBE": -4.23, "rev-vdW-DF2": -4.57}, "methods_on_its_sign": "they agree"}, {"reaction": "HCl(g) → Cl(surface) + 1/2 H₂(g)", "mean_from_the_starting_surface": {"r²SCAN+rVV10": -2.58, "RPBE": -2.03, "rev-vdW-DF2": -2.29}, "methods_on_its_sign": "they agree"}], "taking_off_an_atom": {"about": "The energy to take one atom of the surface into the gas, alone or with ligands from within 5 Å. PET-MAD-S ranked up to 12 unlike atoms that have enough within that reach, mostly with only their own and the nearest others, and DFT relaxed what the easiest of those left behind. That had no further search, so each value is an upper bound on its reaction's energy in this cell. A lone atom was taken from a modified site. Bonds and moves are net changes, since a like atom can drop into the hole. Only these products were tried.", "from_this_surface": [{"leaves_as": "ZrCl(g)", "its_unpaired_electrons_in_r²SCAN+rVV10": 3, "energy_eV": {"r²SCAN+rVV10": 8.7, "RPBE": 7.66, "rev-vdW-DF2": 8.99}, "methods_on_the_sign": "they agree", "bonds_cut": {"Zr–N": 5}, "its_ligands": "It had 1 of its 1 ligand already.", "atoms_tried": 2, "largest_move_of_the_rest_Å": 0.14}], "from_the_starting_surface": [{"leaves_as": "Zr(g)", "its_unpaired_electrons_in_r²SCAN+rVV10": 4, "energy_eV": {"r²SCAN+rVV10": 8.88, "RPBE": 8.31, "rev-vdW-DF2": 9.48}, "methods_on_the_sign": "they agree", "bonds_cut": {"Zr–N": 5}, "atoms_tried": 1, "largest_move_of_the_rest_Å": 0.18}]}, "the_modified_layer": {"about": "All in r²SCAN+rVV10, as means over each group. For the surface's own atoms, two numbers are the values before and after the modification. Bonds are judged by distance. A back bond joins two of the starting surface's atoms, other than H and terminal groups, and counts as broken once it's 25% longer or another atom has gone into it. ICOHP (more negative for a stronger covalent bond, and not a bond energy) and the bond order ICOBI come from our DFT code's own, still provisional projection, and compare only between bonds of the same elements. Bader's charges are left out where their basins are in doubt. Löwdin's depend on the projection, and show only trends.", "added_atoms": [{"atoms": "1 Cl, bonded to 1 Zr", "height_over_those_Å": 2.48, "Bader_charge_e": -0.76, "Löwdin_charge_e": -0.47, "Cl–Zr": {"length_Å": 2.484, "ICOHP_eV": -4.34, "ICOBI": 0.7}}], "lowest_and_highest_added_atom_over_the_starting_top_Å": [2.54, 2.54], "mean_distance_to_the_nearest_like_added_atom_Å": {"Cl": 9.15}, "the_surface's_atoms": [{"atoms": "1 Zr, bonded to 1 Cl of the added atoms", "rise_Å": 0.21, "Bader_charge_e": [1.99, 2.21], "change_of_Löwdin_charge_e": 0.11, "back_bonds_an_atom": {"before": 5.0, "kept": 5.0}, "kept_back_bonds": {"to": "N", "length_Å": [2.268, 2.306], "ICOHP_eV": [-3.68, -3.34], "ICOBI": [0.581, 0.508]}}], "broken_back_bonds_in_the_cell": 0}, "levels_eV": {"work_function_before_and_after": {"r²SCAN+rVV10": [2.29, 3.46], "RPBE": [2.13, 3.36], "rev-vdW-DF2": [2.72, 3.82]}, "its_change": {"r²SCAN+rVV10": 1.18, "RPBE": 1.24, "rev-vdW-DF2": 1.09}}, "other_structures": {"others_that_r²SCAN+rVV10_relaxed_to_within_0.01_to_0.2_eV_a_cell": 0}, "structure": {"about": "Relaxed in r²SCAN+rVV10, in Cartesian Å, and without its 32 deepest atoms.", "cell": [[9.154, 0.0, 0.0], [0.0, 9.154, 0.0], [0.0, 0.0, 26.0]], "added": ["Cl 2.29 2.29 11.46"], "others": ["Zr 2.29 2.29 8.98", "N 6.87 0.01 8.92", "N 4.57 6.87 8.92", "N 6.87 4.57 8.91", "N 0.01 6.87 8.91", "N 2.29 4.59 8.85", "N 9.15 2.29 8.85", "N 2.29 9.15 8.85", "N 4.59 2.29 8.85", "Zr 4.58 9.15 8.77", "Zr 9.15 9.15 8.77", "Zr 4.58 4.58 8.77", "Zr 9.15 4.58 8.77", "Zr 6.87 6.87 8.77", "Zr 2.29 6.87 8.77", "Zr 6.87 2.29 8.77", "N 2.29 2.29 6.65", "N 2.29 6.87 6.62", "N 6.87 2.29 6.62", "N 0.00 4.57 6.61", "N 0.00 0.00 6.61", "N 4.57 4.57 6.61", "N 4.57 0.00 6.61", "N 6.87 6.87 6.60", "Zr 6.87 9.15 6.58", "Zr 4.58 6.87 6.58", "Zr 6.87 4.58 6.58", "Zr 0.00 6.87 6.58", "Zr 0.02 2.29 6.56", "Zr 2.29 4.56 6.56", "Zr 2.29 0.02 6.56", "Zr 4.56 2.29 6.56"]}, "second_search": {"method": "A random sample of series was searched again, twice as hard and from another seed, with the same DFT. The rest of this record is the first search's.", "lowest_structure_in_r²SCAN+rVV10": "The added atoms lie on the surface, and break none of its back bonds.", "mean_energy_of 1/2 Cl₂(g) → Cl(surface), eV": {"r²SCAN+rVV10": -3.54, "RPBE": -2.94, "rev-vdW-DF2": -3.15}, "change_of_the_work_function_eV": {"r²SCAN+rVV10": 1.18, "RPBE": 1.24, "rev-vdW-DF2": 1.1}}, "run_times": ["r²SCAN+rVV10 relaxation of the starting surface in our DFT code, with other functionals' single points (64 atoms): 1,320 s on 16 vCPUs (AMD EPYC).", "r²SCAN+rVV10 relaxations of a gas in our DFT code, with other functionals' single points, 6 runs (1 to 2 atoms): 29 to 1,757 s each on 8 vCPUs (AMD EPYC, Intel Xeon).", "relaxations with the treatment undone, on the learned potential PET-MAD-S (1.6): 21 s on 32 vCPUs (AMD EPYC).", "r²SCAN+rVV10 relaxations of the surfaces that products leave behind, in our DFT code, with other functionals' single points, 2 runs (63 atoms): 539 to 654 s each on 32 vCPUs (AMD EPYC, Intel Xeon).", "basin hopping on the learned potentials PET-MAD-XS and PET-MAD-S (1.6), 4 runs (65 atoms): 732 to 1,085 s each on 16 vCPUs (AMD EPYC).", "r²SCAN+rVV10 relaxations of a coverage's candidates in our DFT code, with other functionals' single points, 2 runs (65 atoms): 1,153 to 1,159 s each on 32 vCPUs (AMD EPYC, Intel Xeon).", "relaxations with a learned potential, and not DFT (65 atoms): 1 s on one shared H100.", "a look for atoms to remove, on the learned potential PET-MAD-S (1.6): 19 s on 32 vCPUs (AMD EPYC 9755)."]}